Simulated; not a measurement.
{"material": "amorphous Sb₂₆Se₅₂S₂₂", "nominal_atomic_percent": {"S": 22.0, "Sb": 26.0, "Se": 52.0}, "how_its_cells_were_made": "A learned potential (a NEP) cooled 6 melts of about 100 atoms (starting temperature 1200 K) at 0.7 K/ps, under 0.3 GPa, and another, PET-MAD, annealed them. VASP, in r²SCAN+rVV10 without spin, then relaxed each glass's atoms and volume at 0 K. The melts were cooled under a load, which was chosen to bring six trial glasses near their measured densities. So fast a quench leaves more disorder than a real glass has, and the composition may really crystallise or unmix.", "cell": "Number 2 of 6. One cell's values scatter about the glass's.", "atoms_in_the_cell": {"S": 22, "Sb": 26, "Se": 52}, "structure": {"method": "A learned potential's quench, last relaxed in r²SCAN+rVV10 by our DFT code.", "cubic_cell_side_angstrom": 14.346, "positions_angstrom": {"S": [[9.04, 4.37, 8.54], [3.05, 13.7, 0.13], [10.76, 0.1, 4.25], [8.49, 6.43, 0.88], [6.67, 12.71, 11.26], [1.64, 8.85, 10.46], [3.96, 10.46, 12.55], [1.16, 2.68, 0.23], [4.85, 13.53, 11.29], [11.54, 0.17, 8.84], [8.66, 10.17, 10.18], [13.05, 3.04, 10.52], [0.6, 0.18, 7.55], [11.92, 7.94, 0.06], [13.87, 11.65, 9.2], [11.8, 8.79, 10.37], [10.7, 10.4, 7.14], [0.26, 5.02, 2.24], [9.36, 2.83, 7.3], [11.49, 6.14, 3.46], [4.67, 7.29, 0.56], [7.09, 9.16, 2.47]], "Sb": [[3.76, 5.0, 0.72], [3.9, 4.89, 5.58], [14.31, 2.09, 2.3], [13.83, 14.09, 9.72], [2.15, 11.21, 10.91], [6.76, 6.85, 13.48], [3.49, 1.1, 5.77], [9.59, 0.61, 0.94], [13.66, 5.57, 4.55], [3.36, 7.96, 12.06], [9.74, 8.93, 12.03], [1.37, 10.83, 0.64], [1.71, 4.42, 8.83], [6.22, 10.21, 11.03], [12.33, 5.44, 10.48], [10.74, 3.78, 3.62], [5.46, 3.55, 9.24], [11.12, 9.21, 5.04], [10.89, 1.9, 10.43], [0.96, 0.44, 13.56], [8.15, 11.69, 4.91], [13.74, 8.36, 12.67], [10.33, 8.36, 8.45], [0.78, 12.12, 7.1], [3.51, 11.4, 4.85], [6.27, 1.92, 1.22]], "Se": [[4.7, 0.23, 13.33], [8.08, 1.42, 2.99], [12.79, 0.04, 5.06], [13.29, 10.84, 1.71], [6.57, 13.07, 3.24], [5.51, 7.82, 10.35], [13.85, 14.01, 1.16], [5.82, 4.29, 2.13], [5.57, 8.66, 5.71], [5.46, 2.82, 5.99], [12.85, 8.57, 1.97], [2.99, 2.08, 8.97], [9.1, 7.41, 5.32], [4.94, 11.42, 2.72], [14.18, 5.79, 12.25], [10.1, 11.01, 3.41], [8.01, 1.09, 8.18], [2.29, 5.81, 2.75], [7.62, 8.17, 6.95], [8.18, 2.25, 13.81], [4.28, 12.87, 8.26], [8.86, 6.53, 11.15], [4.88, 4.26, 11.65], [1.69, 3.62, 5.88], [7.18, 9.43, 13.44], [14.12, 7.96, 8.11], [5.96, 7.66, 3.66], [8.33, 12.67, 0.43], [0.48, 9.2, 4.81], [10.28, 11.8, 13.76], [5.37, 13.37, 6.15], [12.62, 3.33, 5.36], [0.27, 11.64, 12.72], [4.79, 10.62, 8.71], [13.45, 12.08, 5.07], [2.09, 1.18, 10.91], [10.49, 5.28, 12.31], [3.39, 0.69, 3.23], [10.58, 12.83, 11.67], [2.55, 5.01, 11.41], [1.49, 7.82, 6.54], [11.63, 0.46, 12.5], [3.76, 5.83, 8.1], [11.98, 3.01, 1.47], [7.08, 5.35, 8.09], [9.4, 13.82, 5.88], [9.06, 8.33, 1.88], [1.85, 13.35, 3.96], [1.35, 8.28, 0.05], [2.36, 9.38, 3.44], [7.27, 1.92, 10.2], [12.21, 6.89, 7.1]]}}, "density": {"method": "The volume that VASP's r²SCAN+rVV10 gave after the learned potential's quench.", "known_error": "It was about 4% under the measured density in 32 chalcogenide glasses and films.", "g_per_cm3": 4.49}, "thermal_conductivity": {"method": "Calculated by the harmonic theory of Allen and Feldman, in r²SCAN+rVV10 without spin, by our plane-wave PAW DFT code. That relaxed the cell's atoms again at its volume, to 0.003 eV/Å, and found its force constants by perturbation theory, at 300 eV and Γ. They were interpolated to 4×4×4 wavevectors. The long-ranged forces of the Born charges are left out in this cell, where the filled and empty levels at that k-point, which may be a defect's, lie within 0.5 eV, and the levels there are smeared by 0.05 eV. A mode's diffusivity sums its couplings to the others by the heat flux, and we gave that sum's delta function a Gaussian's standard deviation of 0.38 meV, which is four spacings of the lower half of the modes. The modes have Bose–Einstein statistics, and the structure is frozen at every temperature. Anharmonicity, the long free paths of sound waves, any electrons' heat and a film's interfaces are left out.", "known_error": "It usually reads low, and it failed its check on changes. For about 35 chalcogenide glasses and films at room temperature, it gave a median of about 0.75 of the measured value, and 0.6 to 1.15 for eight in ten. Most bulk selenides read about 0.7, as did Ge₂Sb₂Te₅, the best-measured film, while one laboratory's films and two Te-rich glasses mostly read high. It followed the changes among bulk Ge–Ga–Se glasses, but among like tellurides it did worse than assuming none. Other temperatures are unchecked, and many such glasses soften or crystallise below 600 K.", "at_300_k_w_per_m_k": 0.144, "along_x_y_and_z_at_300_k_w_per_m_k": [0.152, 0.145, 0.135], "by_temperature_w_per_m_k": {"100 K": 0.132, "150 K": 0.139, "200 K": 0.142, "250 K": 0.143, "300 K": 0.144, "400 K": 0.145, "500 K": 0.145, "600 K": 0.145}}, "run_times": ["r²SCAN+rVV10 relaxation, perturbation theory and Allen–Feldman sums in our DFT code (100 atoms): 740 s on 16 vCPUs (AMD EPYC)."]}